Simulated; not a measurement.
{"formula": "In3TeSe3", "space_group": "R-3", "property": "phonon spectrum", "method": {"name": "harmonic phonons by finite displacements in r²SCAN+rVV10", "program": "The DFT code for the forces and phonopy 4.13 for the interpolation, with our own scripts for the force constants and sums", "known_error": "In our tests on crystals that r²SCAN makes metals without moments, the entropy at 298 K was typically 2% from the measured one and at worst 13% too low (13 crystals), the highest optical frequency at Γ, without any longitudinal shift, typically 4% and at worst 14% (14), and the zone's boundary wasn't tested."}, "notes": ["The force constants are from frozen waves at 4 distinct wavevectors, on a superlattice that is at least 13 Å across. The softest waves were calculated again with more k-points.", "The electrons are smeared by 0.15 eV, which weakens any anomaly that comes from the Fermi surface.", "The sums over the modes are given whether or not the crystal survives to each temperature, and leave out anharmonicity, thermal expansion and the electrons' part.", "The k-points can move a metal's low modes far: in our tests a denser mesh raised one by half in one metal, and made a large imaginary one real in another.", "An instability that the Fermi surface causes between the calculated wavevectors could be missed, as could a weak one to a uniform strain.", "The Debye temperature is that of a Debye spectrum with the same mean frequency, and can lie far from the usual one, which rests on the sound waves.", "Wavevectors q are in the reciprocal axes of the conventional cell.", "The values leave out spin–orbit coupling."], "caution": "Some of these results are doubtful; see the notes after them.", "structure": {"cell": {"a": 6.995, "c": 29.294}, "sites": [["In", "18f", 0.0003, 0.3521, 0.4285], ["Te", "6c", 0, 0, 0.1668], ["Se", "18f", 0.0008, 0.3174, 0.6149]], "relaxed_in": "r²SCAN+rVV10", "starting_structure": "a calculated one from the Alexandria database"}, "values": {"has_imaginary_modes": false, "highest_frequency_cm-1": 206, "optical_frequencies_at_gamma_cm-1": [32, 32, 45, 45, 48, 48, 66, 66, 69, 69, 73, 81, 82, 85, 85, 87, 107, 107, 107, 118, 121, 160, 160, 162, 162, 169, 169, 172, 172, 178, 182, 187, 188, 188, 188, 189, 189, 197, 200], "frequencies_at_zone_boundary_cm-1": {"q = (0, 0, 3/2)": [16, 16, 30, 30, 32, 45, 45, 46, 46, 63, 68, 68, 68, 68, 80, 82, 85, 85, 87, 107, 108, 108, 116, 122, 159, 159, 163, 163, 170, 170, 171, 171, 181, 183, 187, 187, 187, 187, 189, 189, 197, 200], "q = (0, 1/2, 1)": [32, 40, 43, 45, 46, 48, 57, 58, 59, 61, 63, 65, 68, 72, 73, 77, 79, 82, 89, 89, 96, 110, 115, 118, 156, 159, 161, 164, 168, 169, 170, 171, 175, 176, 179, 182, 192, 192, 193, 193, 204, 206], "q = (1/2, 0, 1/2)": [33, 43, 44, 46, 46, 49, 57, 57, 58, 59, 63, 65, 65, 70, 74, 74, 78, 82, 89, 91, 98, 110, 114, 117, 156, 160, 162, 163, 168, 170, 170, 171, 175, 177, 180, 181, 190, 192, 194, 196, 204, 206]}, "dispersion_cm-1": {"(ζ, 0, 0)": {"ζ = 0": [0, 0, 0, 32, 32, 45, 45, 48, 48, 66, 66, 69, 69, 73, 81, 82, 85, 85, 87, 107, 107, 107, 118, 121, 160, 160, 162, 162, 169, 169, 172, 172, 178, 182, 187, 188, 188, 188, 189, 189, 197, 200], "ζ = 3/4*": [20, 30, 38, 40, 43, 47, 50, 53, 55, 65, 66, 67, 70, 70, 73, 76, 78, 82, 89, 96, 104, 109, 113, 119, 160, 161, 164, 166, 169, 169, 170, 172, 178, 180, 181, 183, 189, 190, 191, 193, 200, 202], "ζ = 3/2": [32, 40, 43, 45, 46, 48, 57, 58, 59, 61, 63, 65, 68, 72, 73, 77, 79, 82, 89, 89, 96, 110, 115, 118, 156, 159, 161, 164, 168, 169, 170, 171, 175, 176, 179, 182, 192, 192, 193, 193, 204, 206]}, "(ζ, ζ, 0)": {"ζ = 0": [0, 0, 0, 32, 32, 45, 45, 48, 48, 66, 66, 69, 69, 73, 81, 82, 85, 85, 87, 107, 107, 107, 118, 121, 160, 160, 162, 162, 169, 169, 172, 172, 178, 182, 187, 188, 188, 188, 189, 189, 197, 200], "ζ = 1/3*": [37, 38, 42, 45, 45, 47, 54, 55, 56, 57, 61, 63, 70, 71, 73, 80, 84, 88, 90, 94, 95, 107, 116, 116, 159, 163, 164, 165, 166, 167, 169, 171, 171, 172, 173, 174, 193, 195, 197, 198, 205, 205], "ζ = 1/2": [32, 40, 43, 45, 46, 48, 57, 58, 59, 61, 63, 65, 68, 72, 73, 77, 79, 82, 89, 89, 96, 110, 115, 118, 156, 159, 161, 164, 168, 169, 170, 171, 175, 176, 179, 182, 192, 192, 193, 193, 204, 206]}, "(0, 0, ζ)": {"ζ = 0": [0, 0, 0, 32, 32, 45, 45, 48, 48, 66, 66, 69, 69, 73, 81, 82, 85, 85, 87, 107, 107, 107, 118, 121, 160, 160, 162, 162, 169, 169, 172, 172, 178, 182, 187, 188, 188, 188, 189, 189, 197, 200], "ζ = 3/4*": [11, 11, 21, 31, 31, 44, 44, 48, 48, 67, 67, 69, 69, 69, 80, 82, 85, 85, 87, 107, 108, 108, 117, 121, 159, 159, 163, 163, 169, 169, 172, 172, 179, 183, 187, 187, 187, 188, 189, 189, 197, 200], "ζ = 3/2": [16, 16, 30, 30, 32, 45, 45, 46, 46, 63, 68, 68, 68, 68, 80, 82, 85, 85, 87, 107, 108, 108, 116, 122, 159, 159, 163, 163, 170, 170, 171, 171, 181, 183, 187, 187, 187, 187, 189, 189, 197, 200]}}, "density_of_states": {"bin_width_cm-1": 20, "percent_of_modes": [1, 5, 16, 18, 9, 8, 0, 2, 23, 13, 4]}, "mean_frequency_cm-1": 116, "mean_frequency_by_element_cm-1": {"In": 105, "Te": 89, "Se": 136}, "debye_temperature_of_the_mean_frequency_K": 223, "widest_gap_cm-1": 34, "branch_groups": [{"branches": 24, "range_cm-1": [0, 122], "kinetic_energy_percent": {"In": 48, "Se": 28, "Te": 24}}, {"branches": 18, "range_cm-1": [156, 206], "kinetic_energy_percent": {"Se": 62, "In": 37}}], "zero_point_energy_meV_per_atom": 21.6, "vibrational_free_energy_meV_per_atom": {"50 K": 20, "100 K": 13, "200 K": -16, "298 K": -55, "600 K": -222, "1000 K": -503}, "vibrational_entropy_J_per_K_mol_atoms": {"50 K": 8.2, "100 K": 19.2, "200 K": 34.2, "298 K": 43.7, "600 K": 60.8, "1000 K": 73.5}, "isochoric_heat_capacity_J_per_K_mol_atoms": {"50 K": 12.0, "100 K": 19.4, "200 K": 23.3, "298 K": 24.2, "600 K": 24.7, "1000 K": 24.9}, "isochoric_specific_heat_at_298_K_J_per_g_K": 0.238, "mean_on_site_force_constant_N_per_m": {"In": 98, "Te": 68, "Se": 101}, "rms_displacement_along_one_axis_at_298_K_Å": null, "rms_displacement_along_one_axis_at_0_K_Å": null, "rms_displacement_by_axis_at_298_K_Å": null}, "ground_state": {"method": "r²SCAN+rVV10", "program": "dft", "energy_above_hull_meV_per_atom": 109, "magnetic_order": "none"}, "notes_on_the_results": {"notes": ["No mode is imaginary at the wavevectors that were calculated. Between them the interpolation dips to 8i cm⁻¹ in a few modes, which is probably its own error.", "The zone's boundary is listed only where a wave doubles the cell. The softest mode there has 47% of its kinetic energy on In, 31% on Se and 22% on Te, and moves the atoms mostly perpendicular to c. Te moves furthest.", "The displacements are unsettled and may be far off, and the sums at 50 to 200 K are less sure than the rest, since they rest on the longest waves, which the interpolation makes too soft.", "It's calculated as a metal, without LO–TO splitting, so if the real crystal has a gap, the top of each band of modes may be too low.", "The dispersion's lines are in the reciprocal axes of the conventional cell, and run from Γ up to the wave that doubles the primitive cell. A point with * is interpolated, which is least sure for the lowest branches, and can make a real mode imaginary. Here the interpolation may well make the lowest modes too soft."]}, "run_times": {"this_property": ["r²SCAN+rVV10 single point, 72 runs: from 13 s (14 atoms, 128 k-points) to 1.9 min (28 atoms, 128 k-points) on 16 vCPUs, summing to 70 min.", "phonopy, phonon spectrum and thermal properties from given force constants (14 atoms): 2 s on 4 vCPUs (AMD EPYC).", "phonopy, phonon density of states from given force constants (14 atoms): 2 s on 4 vCPUs (AMD EPYC).", "phonopy, phonon dispersion from given force constants (14 atoms): 2 s on 4 vCPUs (AMD EPYC).", "Together these used 19 vCPU-hours."]}}